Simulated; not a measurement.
{"formula": "La3AlC", "space_group": "Pm-3m", "property": "electric field gradients and quadrupole couplings", "method": {"name": "r²SCAN", "program": "dft", "known_error": "In our tests on 74 crystals, 83 quadrupole couplings of various elements lay typically 10% from the measured ones, and within 25% four times in five, though small ones can be far off."}, "notes": ["The gradients are for atoms at rest. Vzz is the tensor's principal value of largest size. A coupling is the size of eQVzz/h, for the isotope's tabulated quadrupole moment Q (Stone, IAEA, INDC(NDS)-0833, 2021)."], "values": {"sites": {"La": {"Vzz_1e21_V_per_m2": -32.6, "asymmetry": 0.0, "Vzz_axis": "along ⟨100⟩ (towards a neighbouring C)", "isotope": "139La", "quadrupole_coupling_size_MHz": 162, "highest_NQR_line_MHz": 34.8}, "Al": {"Vzz_1e21_V_per_m2": 0.0}, "C": {"Vzz_1e21_V_per_m2": 0.0}}}, "structure": {"cell": {"a": 5.219}, "sites": [["La", "3c", 0, 0.5, 0.5], ["Al", "1a", 0, 0, 0], ["C", "1b", 0.5, 0.5, 0.5]], "relaxed_in": "r²SCAN", "starting_structure": "a calculated one from the Materials Project"}, "ground_state": {"method": "r²SCAN", "program": "dft", "energy_above_hull_meV_per_atom": 37, "magnetic_order": "none"}, "run_times": {"this_property": ["r²SCAN single point with electric field gradients, 2 runs (5 atoms): 5 s (1,372 k-points) and 6 s (2,916 k-points) on 4 vCPUs (AMD EPYC)."]}}